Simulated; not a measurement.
{"formula": "ZrCo2", "space_group": "Fd-3m", "property": "relaxed structure and ground state", "method": {"name": "MS2", "program": "VASP 6.6.1", "in_general": "The crystal is relaxed with density functional theory in VASP, a plane-wave PAW code, using MS2, a meta-GGA functional, with spin. DFT starts from a learned potential's guess (PET-MAD or PET-OMat) where that lies near the starting structure, and from the starting structure too where the guess goes far. A few collinear magnetic orders are tried wherever a moment survives, and the relaxation keeps the starting symmetry unless such an order lowers it. All this is at 0 K, for perfectly ordered crystals, without zero-point energy, spin–orbit coupling, a Hubbard U or long-range dispersion forces. VASP gives the energies, forces and stresses, and our own optimiser moves the atoms and the cell, with the stress corrected for the finite cutoff. In our tests, runs on one structure settled in states up to 0.17 eV per atom apart, and volumes were up to 8% too small.", "caveats": ["In our tests on magnetic metals, MS2's runs in VASP on one structure settled in states up to 0.17 eV per atom apart."]}, "values": {"volume_Å3_per_atom": 13.79, "density_g_per_cm3": 8.39, "formation_energy_eV_per_atom": -0.29, "band_gap_eV": 0.0, "magnetic_order": "ferromagnetic", "net_spin_moment_μB_per_formula_unit": 1.75, "largest_atomic_spin_moment_μB": 0.95}, "structure": {"origin_choice": 2, "cell": {"a": 6.918}, "sites": [["Zr", "8a", 0.125, 0.125, 0.125], ["Co", "16d", 0.5, 0.5, 0.5]], "relaxed_in": "MS2", "starting_structure": "a measured one from the Crystallography Open Database", "before_relaxation": {"space_group": "Fd-3m", "origin_choice": 2, "cell": {"a": 6.933}, "sites": [["Zr", "8a", 0.125, 0.125, 0.125], ["Co", "16d", 0.5, 0.5, 0.5]]}}, "measured": ["Measured at an unlisted temperature: a = 6.933 Å (Journal of Alloys and Compounds 356, 69, 2003; COD 1532069). The relaxed volume is 0.7% smaller."], "notes_on_the_results": {"notes": ["Relaxed ZrCo₂: space group Fd-3m, 6 atoms in the primitive cell, 13.79 Å³ per atom, 8.39 g/cm³", "Neighbours: Zr has 12 Co at 2.87 Å and 4 Zr at 3.00 Å. Co has 6 Co at 2.45 Å and 6 Zr at 2.87 Å [icosahedron].", "Formation energy: −0.290 eV per atom, from hcp Zr (space group P6_3/mmc) and ferromagnetic fcc Co (space group Fm-3m, not its usual form).", "Magnetism: ferromagnetic, with a net moment of 1.75 μB per formula unit (μ₀M = 0.494 T). The moments within atomic spheres, whose radii are about 0.4 of each atom's shortest bond and so grow with it, are Zr −0.11, Co 0.95 μB.", "This is the lowest state found from six collinear starts. On the structure relaxed from parallel spins, rougher runs with fewer k-points give the states these energies in meV per Co, by the share of Co–Co pairs that are opposed: parallel, 0; 1/4 at 2.45 Å and half at 4.24 Å, +98; 2/3 at 2.45 Å and 2/3 at 4.24 Å, +112; 1/3 at 2.45 Å and 2/3 at 4.24 Å, +128. With each relaxed and with the full k-points, the best other state lies 31 meV per Co higher. The list leaves out further states, from +181 up.", "Band gap (MS2): none, so it is a metal. The density of states at the Fermi level, averaged over about 0.1 eV, is 0.36 per eV per atom. Its spin polarisation is 26%, in favour of the majority spin."]}, "run_times": {"this_calculation": ["VASP, MS2 single point, 9 runs: from 2.2 min (6 atoms, 7×7×7 k-mesh, light settings) to 49 min (12 atoms, 216 k-points, spin-polarised, light settings) on 4 vCPUs, summing to 2.1 h.", "VASP, MS2 single point, 2 runs (spin-polarised): 8.6 min (6 atoms, 600 k-points) and 23 min (12 atoms, 256 k-points, light settings) on 16 vCPUs (AMD EPYC).", "The learned potential PET-OMat, finite-difference Hessian to precondition DFT's relaxation, 4 runs: from 8 s (6 atoms) to 12 s (12 atoms) on 4 vCPUs (AMD EPYC), summing to 44 s.", "VASP, MS2 relaxation, 4 runs (spin-polarised): from 8.2 min (6 atoms, 6×6×6 k-mesh, 3 steps) to 39 min (12 atoms, 108 k-points, 4 steps) on 16 vCPUs (AMD EPYC), summing to 76 min.", "VASP, MS2 single point with band energies (6 atoms, 8×8×8 k-mesh, bands at 68 k-points, spin-polarised): 7.7 min on 16 vCPUs (AMD EPYC).", "Together these used 39 vCPU-hours."]}}